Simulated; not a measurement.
{"formula": "ZnAl4As4Se", "space_group": "R3m", "property": "large polarons", "method": {"name": "r²SCAN, by Fröhlich's model and Feynman's solution of it, from the band masses, the Born charges and the vibrations at Γ", "program": "dft", "known_error": "In our tests on six simple semiconductors and halides, the electrons' coupling lay within 20% of the value that follows from measurements in five (listed by Devreese, arXiv:cond-mat/0004497) and was half of it in CuCl (whose measured phonon we took from memory), and holes, edges of d or f bands and compounds of Pb, Bi or Po weren't tested."}, "notes": ["Spin–orbit coupling is left out. Where an edge is made of the levels of As or Se, other than s levels, it can change that carrier's mass severalfold, and the other values change with the mass.", "Masses are in electron masses, at the polar phonons' energy from each band edge, and α is the Fröhlich coupling. The model leaves out short-range forces, which can trap a carrier whatever its α.", "Here k is in the reciprocal vectors of the cell that is given.", "The remaining notes are on the crystal's structure and ground state.", "The gap in r²SCAN is typically 20 to 30% too narrow, by our tests."], "values": {"electron_frohlich_coupling": 0.324, "electron_polaron_binding_meV": 14, "electron_polaron_mass_m_e": 0.38, "hole_frohlich_coupling": 0.477, "hole_polaron_binding_meV": 20, "hole_polaron_mass_m_e": 0.93, "mean_longitudinal_polar_phonon_meV": 41}, "structure": {"cell": {"a": 4.014, "c": 49.143}, "sites": [["Zn", "3a", 0, 0, 0], ["Al", "3a", 0, 0, 0.1986], ["Al", "3a", 0, 0, 0.3984], ["Al", "3a", 0, 0, 0.5984], ["Al", "3a", 0, 0, 0.7985], ["As", "3a", 0, 0, 0.0488], ["As", "3a", 0, 0, 0.2489], ["As", "3a", 0, 0, 0.4488], ["As", "3a", 0, 0, 0.8488], ["Se", "3a", 0, 0, 0.6476]], "relaxed_in": "r²SCAN", "starting_structure": "a calculated one, made by putting other elements into a structure from the Materials Project or the Crystallography Open Database and relaxing it with the learned potential PET-OMat"}, "ground_state": {"method": "r²SCAN", "program": "dft", "energy_above_hull_meV_per_atom": 4, "magnetic_order": "none"}, "notes_on_the_results": {"notes": ["ε∞ is 7.87 and ε₀ is 10.2, and 1/ε∞ − 1/ε₀, as a mean over directions, is 0.0287. The longitudinal polar modes that screen most lie between 23 and 49 meV.", "Electrons, at the zone-boundary point k = (0, 0.5, 1): the conductivity mass is 0.35, and α uses ⟨√m⟩² = 0.38. Summed over the polar modes, α is 0.32, and with a mean phonon of 42 meV the length √(ħ/2mω) is 15.6 Å. The polaron is bound by 13.5 meV, and its mass is 0.38. With the band's anisotropy, the coupling adds to the polaron's mass, to first order, as α = 0.36 would in a round band. By direction and band, the masses run from about 0.23 to 0.95 or more, so one mass stands for them only roughly.", "Holes, at Γ: the conductivity mass is 0.83, and α uses ⟨√m⟩² = 0.83, over 2 bands. Summed over the polar modes, α is 0.48, and with a mean phonon of 42 meV the length √(ħ/2mω) is 10.5 Å. The polaron is bound by 20.1 meV, and its mass is 0.93. With the band's anisotropy, the coupling adds to the polaron's mass, to first order, as α = 0.62 would in a round band. By direction and band, the masses run from about 0.13 to 6.6 or more, so one mass stands for them only roughly.", "Each band within 0.12 eV of an edge is calculated out to 0.4 Å⁻¹ from it, and interpolated smoothly between the calculated directions. The conductivity mass is from the carriers' mean squared speed in those bands, by Boltzmann's weights. Their kT is set to two fifths of the phonons' energy, so that a parabolic band's current would be carried at that energy.", "For the coupling and the range of masses, a band is taken as a parabola in each direction, which understates α and the polaron's mass where it flattens further out. Where it doesn't reach the phonons' energy, the parabola is fitted where it comes nearest to that, and is rough. In the coupling, a split-off band counts by its Boltzmann factor at 300 K, or is left out if it's over 0.04 eV away and flat in some direction. A polaron's mass is the conductivity mass times the factor that Feynman's whole solution gives for the ellipsoid that best fits its band."]}, "run_times": {"this_property": ["r²SCAN DFPT Γ-point phonons, permittivity and Born charges with their ground state (10 atoms, 100 k-points, 100-point k-mesh for the density and further k-points of its own for the field's response): 3.7 min on 4 vCPUs (Intel Xeon 6975P-C).", "r²SCAN single point with band energies, 3 runs (10 atoms, 49 k-points): from 18 s (bands at 56 k-points) to 64 s (bands at 169 k-points) on 4 vCPUs, summing to 1.8 min.", "Together these used 22 vCPU-minutes."]}}